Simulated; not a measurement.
{"formula": "HgAl2S4", "space_group": "I-4", "property": "band gap under pressure", "method": {"name": "r²SCAN, from cells of slightly less and more volume with the shape and atoms relaxed, at 0 K", "program": "dft", "known_error": "In our tests of r²SCAN on nine mostly stiff crystals without moments, the gap's dE/d ln V was on average 1.0 eV from the measured one and its dE/dP 7 meV per GPa, though a soft crystal's error per GPa can be many times that."}, "notes": ["The slopes leave out spin–orbit coupling, which can change them.", "The remaining notes are on the crystal's structure and ground state.", "The gap in r²SCAN is typically 20 to 30% too narrow, by our tests."], "caution": "Some of these results are doubtful; see the notes after them.", "structure": {"cell": {"a": 5.581, "c": 10.233}, "sites": [["Hg", "2a", 0, 0, 0], ["Al", "2b", 0, 0, 0.5], ["Al", "2c", 0, 0.5, 0.25], ["S", "8g", 0.2331, 0.2199, 0.6352]], "relaxed_in": "r²SCAN", "starting_structure": "a measured one from the Crystallography Open Database"}, "values": {"gap_slope_with_pressure_meV_per_GPa": 98.4, "gap_slope_with_log_volume_eV": -4.3, "least_direct_gap_slope_with_log_volume_eV": null, "hydrostatic_bulk_modulus_GPa": 43.7}, "ground_state": {"method": "r²SCAN", "program": "dft", "energy_above_hull_meV_per_atom": 0, "band_gap_eV": 2.49, "band_gap_with_spin_orbit_eV": 2.49, "magnetic_order": "none"}, "notes_on_the_results": {"notes": ["With 2% less and more volume (steps of 0.02 in ln V), and the shape and atoms relaxed, the pressure changes by +0.91 and −0.84 GPa, which is a bulk modulus of 43.7 GPa. Each 1% of volume changes a by 0.37% and c by 0.25%.", "The r²SCAN gap changes by +84 meV when squeezed and by −88 meV when stretched, so dE/d ln V is −4.30 eV and dE/dP is 98.4 meV per GPa.", "The least direct gap changes by +51 meV when squeezed and by −83 meV when stretched. Those make no single slope. The squeezed side alone gives a dE/d ln V of −2.57 eV and the stretched side −4.13, and neither counts as a result.", "The remaining notes are on the crystal's structure and ground state.", "An estimate puts this formula's other structure higher. It rests on a stored DFT result in the DFT code's r²SCAN+rVV10, shifted by a fit to the scale of the DFT code's r²SCAN. Only the shift depends on a structure that a learned potential relaxed."]}, "run_times": {"this_property": ["r²SCAN relaxation in a fixed cell, 5 runs (7 atoms, 245 k-points): from 7 s (3 steps) to 14 s (4 steps) on 16 vCPUs, summing to 44 s.", "r²SCAN single point with band energies, 3 runs (7 atoms, 4×4×4 k-mesh): from 9 s (bands at 26 k-points) to 10 s (bands at 46 k-points) on 4 vCPUs (AMD EPYC), summing to 28 s.", "Together these used 14 vCPU-minutes."]}}